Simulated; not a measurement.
{"formula": "CaAg2Au2", "space_group": "I4/mmm", "property": "optical response and colour of a metal", "method": {"name": "r²SCAN", "program": "dft", "known_error": "In our tests on 21 metals, its reflectance near 633 nm missed the measured one by 4 percentage points in the median, but by 19 to 28 in copper, TiN and AuAl₂, and in an earlier test by 38 in VN."}, "notes": ["The spectrum is that of independent particles, without local fields or spin–orbit coupling. The free electrons' damping isn't calculated, but taken as 0.1 eV. The transitions between bands are smeared by 0.1 eV, and their lifetimes, which would smooth peaks and dips, are left out.", "A reflectance is a flat surface's at normal incidence, and the colour is that of its mirror reflection in daylight. They and ε are means over polarisations. The film is free-standing and has that mean ε, and the sunlight is AM1.5G. The sphere is far smaller than the wavelength, and a value for a range is a mean over photon energy.", "r²SCAN puts the filled d bands of Ag and Au too high, so any transitions from them begin too low, in a true metal by some tenths of an eV.", "The lowest plasmon is taken as the first energy at which ε₁ rises through zero with an ε₂ under 2, or under 5 if that zero is sharp. The strongest peak of energy loss can lie far higher."], "structure": {"cell": {"a": 3.985, "c": 13.405}, "sites": [["Ca", "2a", 0, 0, 0], ["Ag", "4d", 0, 0.5, 0.25], ["Au", "4e", 0, 0, 0.3994]], "relaxed_in": "r²SCAN", "starting_structure": "a calculated one from the Alexandria database"}, "values": {"unscreened_plasma_energy_of_free_electrons_eV": 5.9, "least_unscreened_plasma_energy_over_polarisations_eV": 4.77, "polarisation_of_plasmon_and_onset": "along c", "lowest_plasmon_eV": 7.62, "interband_onset_eV": null, "reflectance_percent": {"450 nm": 54, "550 nm": 65, "633 nm": 61, "650 nm": 60}, "permittivity_at_633_nm": {"ε1": -4.0, "ε2": 14}, "interband_ε2": {"0.5 eV": 35, "0.75 eV": 14, "1 eV": 9.2, "1.25 eV": 7.7, "1.5 eV": 8.2, "2 eV": 14, "3 eV": 4.8, "5 eV": 4.9}, "plasmonic_quality_−ε1/ε2_at_633_nm": 0.28, "colour_CIELAB": {"L*": 84, "a*": -6, "b*": 8, "C*": 11}, "sunlight_absorbed_by_an_opaque_piece_percent": 35, "daylight_through_a_10_nm_film_percent": 34, "width_of_hyperbolic_range_eV": 0.0, "absorption_of_a_small_sphere_in_water_um2_per_um3": {"400 to 700 nm": 32, "700 to 1350 nm": 7.3}, "mean_interband_ε2_from_800_to_2500_nm": 12}, "ground_state": {"method": "r²SCAN", "program": "dft", "energy_above_hull_meV_per_atom": 56, "magnetic_order": "none"}, "notes_on_the_results": {"notes": ["The free electrons' plasma energy is 5.90 eV (4.8 across c and 7.7 along c). The plasmon is given for light polarised along c, where the crystal conducts best. With the transitions between bands, the lowest plasmon lies at 7.62 eV, where that polarisation's ε₁ rises through zero and ε₂, with the free electrons' part, is 1.7. By axis, the lowest plasmons are: none under 8 eV (a zero at 1.45 eV is too damped) across c and 7.62 eV along c.", "Up to 8 eV, the mean ε₂ of the transitions between bands has local peaks of 14 at 2.0 eV and 6.1 at 3.8 eV. For light polarised along c, the ε₂ of the transitions between bands is already over 1 at 0.3 eV, the lowest energy that is looked at, so no onset is given. A clear window, in which it stays under 1 just above the plasmon, is looked for only where the plasmon lies under 5 eV.", "At 633 nm, by axis, ε is 0.41 + 18i across c and −13 + 6.8i along c. Depending on the polarisation, it reflects 52% across c and 79% along c, a contrast of 27 points.", "Between 0.5 and 5 eV, a small sphere of it in water absorbs with its most prominent peak at 2.88 eV, where its cross-section for each volume is 62 μm² per μm³ and ε is −3.5 + 3.9i for the polarisation that absorbs most. By 5 eV that cross-section has risen further, to 77. The sphere's plasmon needs ε₁ near −3.5 and a small ε₂.", "From 3.33 eV to 3.88 eV, ε₁ is negative for one polarisation and positive for another, and that is the widest of several such stretches. But to count as hyperbolic it has to be larger in size than ε₂ in both, and no such range is 0.05 eV wide. Within that stretch it comes nearest at 3.60 eV, where ε is 0.59 + 6.5i across c and −0.90 + 4.6i along c."]}, "run_times": {"this_property": ["r²SCAN single point with independent-particle optics (5 atoms, 576 k-points, 80 bands, k·p interpolation between the k-points): 49 s on 4 vCPUs (AMD EPYC)."]}}